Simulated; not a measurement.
{"formula": "CeZnGeH", "space_group": "P3m1", "property": "orbital make-up of the electronic states", "method": {"name": "r²SCAN, with Löwdin's projections of the states", "program": "our DFT code", "known_error": "In our tests on 61 crystals, our DFT code and VASP agreed within 0.05 eV on a centre and 1 point on a share nine times in ten, but another choice of orbitals often changes a share by 10 to 60% of itself, and typically moves a centre by 0.1 eV, or by 0.3 for an early metal's d and 0.7 for a metal's p."}, "notes": ["Our DFT code projects the states on free atoms' orbitals, made orthogonal by Löwdin's method, and our own script averages over energy, so counts and shares are approximate.", "A shell's centre is the mean energy of the middle 80% of its filled states, over all its element's atoms, and its marks are the means around their 10% and 90% points. Its count includes its share of the bonds, so a formally empty shell has one too.", "In our tests against measurement (in arXiv:1505.05245 and arXiv:2007.11150), r²SCAN put the d states of Zn and Cd 1.6 to 3.2 eV too high.", "Energies are from the valence-band top, and states are counted down to −12 eV, or −17 for Ce 5d, Zn 3d, Ge 4s and Ge 4p. A shell may have gaps between its marks, so its centre is a mean and needn't be a level. Weight in a distant band can pull a mark far out, and the centre too.", "The shares of the highest filled and the lowest empty state are means over any states that are degenerate with them. Those within 0.3 eV can differ, since a flatter band nearby can outweigh that state.", "The rest of the states lies in shells that aren't named, such as most elements' outer s, or in no orbital, as between the atoms. Most metals' empty p shells aren't projected on, so their neighbours' counts and shares take in part of that weight.", "The d shell of Ce is wide enough to take in part of the neighbours' states, so its weight in the filled states can be too high.", "These states are calculated without spin–orbit coupling, which would split Ce 4f.", "The remaining notes are on the crystal's structure and ground state.", "r²SCAN leaves the 4f electron of trivalent Ce at the Fermi level, which can make an insulator a metal. A partly filled 4f shell has several states in r²SCAN, and a calculation can end in one that is up to 0.1 eV per atom above the lowest.", "Beside the open 4f shell of trivalent Ce, Eu or Yb, the gap in r²SCAN usually opens at the 4f levels, and was 4 to 8 times too narrow in our tests on five oxides.", "r²SCAN can choose the wrong magnetic order, or give one to a crystal that really has none."], "values": {"filled_shells": {"Ce 5d": {"electrons_per_atom": 2.2, "centre_eV": -3.07, "lower_mark_eV": -7.9, "upper_mark_eV": -1.1}, "Ce 4f": {"electrons_per_atom": 1.2, "centre_eV": -0.24, "lower_mark_eV": -1.6, "upper_mark_eV": 0.0}, "Zn 3d": {"electrons_per_atom": 9.9, "centre_eV": -7.75, "lower_mark_eV": -8.1, "upper_mark_eV": -7.3}, "Ge 4s": {"electrons_per_atom": 1.4, "centre_eV": -8.66, "lower_mark_eV": -9.8, "upper_mark_eV": -5.1}, "Ge 4p": {"electrons_per_atom": 3.5, "centre_eV": -2.26, "lower_mark_eV": -5.6, "upper_mark_eV": -1.0}, "H 1s": {"electrons_per_atom": 1.2, "centre_eV": -4.94, "lower_mark_eV": -7.8, "upper_mark_eV": -2.1}}, "shares_within_0.3_eV_of_the_valence_band_top_percent": {"Ce 4f": 93, "Ce 5d": 3, "Ge 4p": 2, "the rest": 1}, "shares_within_0.3_eV_of_the_conduction_band_bottom_percent": {"Ce 4f": 55, "Ce 5d": 29, "Ge 4p": 4, "H 1s": 1, "Ge 4s": 1, "the rest": 9}, "shares_of_the_highest_filled_state_percent": {"Ce 4f": 84, "Ge 4p": 9, "Ce 5d": 5, "H 1s": 1, "the rest": 1}, "shares_of_the_lowest_empty_state_percent": {"Ce 5d": 53, "Ce 4f": 31, "H 1s": 2, "Ge 4p": 1, "Zn 3d": 1, "the rest": 11}}, "structure": {"cell": {"a": 4.226, "c": 4.392}, "sites": [["Ce", "1a", 0, 0, 0], ["Zn", "1b", "1/3", "2/3", 0.4713], ["Ge", "1c", "2/3", "1/3", 0.5389], ["H", "1b", "1/3", "2/3", 0.0585]], "relaxed_in": "r²SCAN", "starting_structure": "a calculated one, made by putting other elements into a structure from the Materials Project or the Crystallography Open Database and relaxing it with the learned potential PET-OMat"}, "ground_state": {"method": "r²SCAN", "program": "our DFT code", "energy_above_hull_meV_per_atom": 0, "magnetic_order": "antiferromagnetic"}, "run_times": {"this_property": ["Our DFT code, r²SCAN single point with density of states (16 atoms, 112 k-points, 728-point k-mesh for the density of states, spin-polarised): 14 min on 16 vCPUs (Intel Xeon)."]}}